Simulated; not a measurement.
{"material": "Si₀.₉₃₇₅Ge₀.₀₆₂₅/Si₀.₇₅Ge₀.₂₅ on Si₀.₉₃₇₅Ge₀.₀₆₂₅(001)", "family": "junctions of silicon, germanium and tin", "design": {"substrate": "Si0.9375Ge0.0625", "face": "001", "first": "Si0.9375Ge0.0625", "second": "Si0.75Ge0.25"}, "junction": "Si₀.₉₃₇₅Ge₀.₀₆₂₅/Si₀.₇₅Ge₀.₂₅ on Si₀.₉₃₇₅Ge₀.₀₆₂₅(001)", "substrate": "Si0.9375Ge0.0625", "face": "001", "method": "VASP. Each layer is strained to the substrate's lattice and relaxed in r²SCAN+rVV10. Its band edges are HSE06's, plus the shift that spin–orbit coupling gives the valence edge in r²SCAN. A superlattice of the two, relaxed in r²SCAN, lines them up. An alloy's conduction edge is the centre of its lowest unfolded valley. Its valence edge comes from the centre of its cell's three top levels, split again by the standard three-band formula, with its parents' calculated splitting under this strain and the cell's own strength of spin–orbit coupling.", "check_against_measurements": {"summary": "Against 19 measured junctions on (001), the barrier for holes missed by 0.10 eV on average, which passed narrowly. Most were measured by only one laboratory each, 17 have pure silicon as one side, and only three differ in tin, by up to 10%. The four barriers for electrons all join silicon to alloys with at most 35% germanium, so those in germanium-rich or tin alloys are unchecked, as are junctions of germanium with its tin alloys, the (110) face and the gaps.", "properties": {"barrier for holes": {"bar": "met", "least_change_taken_as_resolved": "0.2 eV"}, "barrier for electrons": {"bar": "missed, with only four measured junctions against the six needed, though those were 0.05 eV off on average", "least_change_taken_as_resolved": "0.2 eV"}}}, "limits": "The atoms are at rest and the interfaces abrupt. Each layer is taken as coherent and uniform, whether or not it could be grown so. This method's gaps are mostly too small, by up to about 0.3 eV in cubic III–V compounds, 0.5 in cubic II–VI ones and 0.9 in ZnO, so it can close a narrow gap that is really open. Against the centre of the top levels in cells of 256 atoms, in r²SCAN without spin–orbit coupling, an alloy's valence edge was mostly within 0.04 eV, but up to 0.12 too low in alloys of very unlike anions, whose highest, partly localised level lay up to 0.18 above it. The small cell also mixes the valleys, so the conduction edge can lie 0.3 eV above the cell's lowest level, and is then uncertain by about 0.1.", "definition": "A barrier is the step in energy that a carrier meets in passing from the first layer into the second, as the mean of the superlattice's two interfaces. For electrons it is the second layer's conduction edge less the first's, and for holes the first layer's valence edge less the second's.", "barriers_eV": {"HSE06": {"electrons": 0.068, "holes": -0.181}, "HSE06 with spin–orbit coupling": {"electrons": 0.068, "holes": -0.198}}, "alignment_as_calculated": "of type II, with electrons in the first layer and holes in the second, whose edges lie 0.90 eV apart, though its smaller barrier is near enough to zero for the method's error to change the type", "first_layer": {"material": "Si0.9375Ge0.0625", "cell": "one special quasirandom structure of 32 atoms", "unstrained_a_by_Vegards_law_A": 5.445, "mean_strain_in_plane_percent": 0.0, "strain_along_growth_axis_percent": -0.03, "mean_tensile_stress_in_plane_GPa": 0.1, "mean_bond_lengths_A": {"Si–Ge": 2.386, "Si–Si": 2.354}, "band_gap_eV": {"HSE06": 1.116, "HSE06 with spin–orbit coupling": 1.094}, "HSE06_valleys_above_conduction_edge_eV": {"Δ": [0.01, 0.01, 0.0], "X": [0.14, 0.12, 0.11], "L": [1.02, 1.02, 1.02, 1.02], "Γ": [2.15]}, "splitting_of_top_two_valence_bands_from_its_parents_under_this_strain_eV": 0.0, "small_cells_own_highest_level_above_the_valence_edge_eV": 0.001, "structure_before_relaxing": {"cell_A": [[7.7, 0.0, 0.0], [0.0, 7.7, 0.0], [0.0, 0.0, 10.89]], "symbols": ["Si", "Si", "Si", "Si", "Si", "Si", "Si", "Si", "Si", "Si", "Si", "Si", "Si", "Si", "Si", "Si", "Si", "Si", "Si", "Si", "Si", "Ge", "Si", "Si", "Si", "Si", "Si", "Si", "Si", "Si", "Si", "Ge"], "positions_A": [[0.0, 0.0, 0.681], [1.925, 0.0, 2.042], [1.925, 1.925, 3.403], [0.0, 1.925, 4.764], [0.0, 0.0, 6.126], [1.925, 0.0, 7.487], [1.925, 1.925, 8.848], [0.0, 1.925, 10.209], [0.0, 3.85, 0.681], [1.925, 3.85, 2.042], [1.925, 5.775, 3.403], [0.0, 5.775, 4.764], [0.0, 3.85, 6.126], [1.925, 3.85, 7.487], [1.925, 5.775, 8.848], [0.0, 5.775, 10.209], [3.85, 0.0, 0.681], [5.775, 0.0, 2.042], [5.775, 1.925, 3.403], [3.85, 1.925, 4.764], [3.85, 0.0, 6.126], [5.775, 0.0, 7.487], [5.775, 1.925, 8.848], [3.85, 1.925, 10.209], [3.85, 3.85, 0.681], [5.775, 3.85, 2.042], [5.775, 5.775, 3.403], [3.85, 5.775, 4.764], [3.85, 3.85, 6.126], [5.775, 3.85, 7.487], [5.775, 5.775, 8.848], [3.85, 5.775, 10.209]]}, "structure_after_relaxing": {"cell_A": [[7.7, 0.0, 0.0], [0.0, 7.7, 0.0], [0.0, 0.0, 10.886]], "symbols": ["Si", "Si", "Si", "Si", "Si", "Si", "Si", "Si", "Si", "Si", "Si", "Si", "Si", "Si", "Si", "Si", "Si", "Si", "Si", "Si", "Si", "Ge", "Si", "Si", "Si", "Si", "Si", "Si", "Si", "Si", "Si", "Ge"], "positions_A": [[-0.0, 0.001, 0.679], [1.922, 0.004, 2.045], [1.921, 1.929, 3.402], [0.003, 1.928, 4.759], [0.023, 0.003, 6.1], [1.922, 0.003, 7.479], [1.924, 1.926, 8.845], [0.003, 1.928, 10.21], [0.004, 3.85, 0.684], [1.922, 3.847, 2.045], [1.925, 5.772, 3.396], [0.004, 5.772, 4.758], [0.001, 3.847, 6.12], [1.922, 3.847, 7.48], [1.902, 5.775, 8.826], [0.004, 5.772, 10.21], [3.851, 0.024, 0.699], [5.779, 0.004, 2.046], [5.779, 1.925, 3.408], [3.846, 1.928, 4.759], [3.827, -0.0, 6.105], [5.778, 0.003, 7.479], [5.776, 1.948, 8.865], [3.847, 1.929, 10.211], [3.847, 3.827, 0.704], [5.779, 3.847, 2.046], [5.775, 5.776, 3.402], [3.847, 5.772, 4.758], [3.85, 3.851, 6.125], [5.779, 3.847, 7.481], [5.799, 5.752, 8.845], [3.848, 5.772, 10.211]]}}, "second_layer": {"material": "Si0.75Ge0.25", "cell": "one special quasirandom structure of 32 atoms", "unstrained_a_by_Vegards_law_A": 5.486, "mean_strain_in_plane_percent": -0.75, "strain_along_growth_axis_percent": 0.39, "mean_tensile_stress_in_plane_GPa": -1.1, "mean_bond_lengths_A": {"Ge–Ge": 2.422, "Si–Ge": 2.382, "Si–Si": 2.351}, "band_gap_eV": {"HSE06": 1.004, "HSE06 with spin–orbit coupling": 0.964}, "HSE06_valleys_above_conduction_edge_eV": {"Δ": [0.0, 0.0, 0.08], "X": [0.09, 0.12, 0.17], "L": [0.83, 0.85, 0.84, 0.85], "Γ": [2.11]}, "splitting_of_top_two_valence_bands_from_its_parents_under_this_strain_eV": 0.047, "small_cells_own_highest_level_above_the_valence_edge_eV": -0.0, "structure_before_relaxing": {"cell_A": [[7.7, 0.0, 0.0], [0.0, 7.7, 0.0], [0.0, 0.0, 11.05]], "symbols": ["Si", "Si", "Si", "Ge", "Ge", "Si", "Si", "Si", "Si", "Si", "Si", "Si", "Ge", "Si", "Ge", "Si", "Si", "Si", "Si", "Si", "Ge", "Si", "Si", "Si", "Si", "Ge", "Ge", "Si", "Si", "Ge", "Si", "Si"], "positions_A": [[0.0, 0.0, 0.691], [1.925, 0.0, 2.072], [1.925, 1.925, 3.453], [0.0, 1.925, 4.834], [0.0, 0.0, 6.215], [1.925, 0.0, 7.597], [1.925, 1.925, 8.978], [0.0, 1.925, 10.359], [0.0, 3.85, 0.691], [1.925, 3.85, 2.072], [1.925, 5.775, 3.453], [0.0, 5.775, 4.834], [0.0, 3.85, 6.215], [1.925, 3.85, 7.597], [1.925, 5.775, 8.978], [0.0, 5.775, 10.359], [3.85, 0.0, 0.691], [5.775, 0.0, 2.072], [5.775, 1.925, 3.453], [3.85, 1.925, 4.834], [3.85, 0.0, 6.215], [5.775, 0.0, 7.597], [5.775, 1.925, 8.978], [3.85, 1.925, 10.359], [3.85, 3.85, 0.691], [5.775, 3.85, 2.072], [5.775, 5.775, 3.453], [3.85, 5.775, 4.834], [3.85, 3.85, 6.215], [5.775, 3.85, 7.597], [5.775, 5.775, 8.978], [3.85, 5.775, 10.359]]}, "structure_after_relaxing": {"cell_A": [[7.7, 0.0, 0.0], [0.0, 7.7, 0.0], [0.0, 0.0, 11.014]], "symbols": ["Si", "Si", "Si", "Ge", "Ge", "Si", "Si", "Si", "Si", "Si", "Si", "Si", "Ge", "Si", "Ge", "Si", "Si", "Si", "Si", "Si", "Ge", "Si", "Si", "Si", "Si", "Ge", "Ge", "Si", "Si", "Ge", "Si", "Si"], "positions_A": [[0.004, 0.008, 0.694], [1.932, -0.003, 2.055], [1.952, 1.924, 3.401], [0.002, 1.917, 4.771], [0.004, -0.018, 6.224], [1.93, 0.024, 7.601], [1.93, 1.925, 8.958], [0.011, 1.922, 10.325], [0.024, 3.844, 0.668], [1.929, 3.854, 2.049], [1.929, 5.776, 3.423], [0.031, 5.783, 4.801], [0.025, 3.867, 6.195], [1.953, 3.826, 7.58], [1.933, 5.776, 8.963], [-0.016, 5.779, 10.351], [3.846, 0.003, 0.689], [5.767, 0.023, 2.041], [5.746, 1.905, 3.426], [3.845, 1.94, 4.794], [3.847, 0.006, 6.202], [5.771, -0.003, 7.618], [5.772, 1.906, 8.984], [3.841, 1.919, 10.331], [3.827, 3.848, 0.663], [5.772, 3.825, 2.034], [5.772, 5.797, 3.45], [3.819, 5.759, 4.821], [3.826, 3.843, 6.174], [5.745, 3.853, 7.597], [5.769, 5.795, 8.99], [3.867, 5.783, 10.356]]}}, "superlattice_before_relaxing": {"cell_A": [[7.7, 0.0, 0.0], [0.0, 7.7, 0.0], [0.0, 0.0, 32.851]], "symbols": ["Si", "Si", "Si", "Si", "Si", "Si", "Si", "Si", "Si", "Si", "Si", "Si", "Si", "Si", "Si", "Si", "Si", "Si", "Si", "Si", "Si", "Ge", "Si", "Si", "Si", "Si", "Si", "Si", "Si", "Si", "Si", "Ge", "Si", "Si", "Si", "Si", "Si", "Si", "Si", "Si", "Si", "Si", "Si", "Si", "Si", "Si", "Si", "Si", "Si", "Si", "Si", "Ge", "Ge", "Si", "Si", "Si", "Si", "Si", "Si", "Si", "Ge", "Si", "Ge", "Si", "Si", "Si", "Si", "Si", "Ge", "Si", "Si", "Si", "Si", "Ge", "Ge", "Si", "Si", "Ge", "Si", "Si", "Si", "Si", "Si", "Ge", "Si", "Si", "Si", "Si", "Si", "Si", "Si", "Si", "Si", "Ge", "Ge", "Si"], "positions_A": [[7.7, 0.001, 0.679], [1.922, 0.004, 2.045], [1.921, 1.929, 3.402], [0.003, 1.928, 4.759], [0.023, 0.003, 6.1], [1.922, 0.003, 7.479], [1.924, 1.926, 8.845], [0.003, 1.928, 10.21], [0.004, 3.85, 0.684], [1.922, 3.847, 2.045], [1.925, 5.772, 3.396], [0.004, 5.772, 4.758], [0.001, 3.847, 6.12], [1.922, 3.847, 7.48], [1.902, 5.775, 8.826], [0.004, 5.772, 10.21], [3.851, 0.024, 0.699], [5.779, 0.004, 2.046], [5.779, 1.925, 3.408], [3.846, 1.928, 4.759], [3.827, 7.7, 6.105], [5.778, 0.003, 7.479], [5.776, 1.948, 8.865], [3.847, 1.929, 10.211], [3.847, 3.827, 0.704], [5.779, 3.847, 2.046], [5.775, 5.776, 3.402], [3.847, 5.772, 4.758], [3.85, 3.851, 6.125], [5.779, 3.847, 7.481], [5.799, 5.752, 8.845], [3.848, 5.772, 10.211], [7.7, 0.001, 11.566], [1.922, 0.004, 12.931], [1.921, 1.929, 14.288], [0.003, 1.928, 15.645], [0.004, 3.85, 11.571], [1.922, 3.847, 12.932], [1.925, 5.772, 14.283], [0.004, 5.772, 15.644], [3.851, 0.024, 11.586], [5.779, 0.004, 12.932], [5.779, 1.925, 14.294], [3.846, 1.928, 15.645], [3.847, 3.827, 11.591], [5.779, 3.847, 12.933], [5.775, 5.776, 14.288], [3.847, 5.772, 15.644], [0.004, 0.008, 17.024], [1.932, 7.697, 18.385], [1.952, 1.924, 19.73], [0.002, 1.917, 21.101], [0.004, 7.683, 22.554], [1.93, 0.024, 23.931], [1.93, 1.925, 25.287], [0.011, 1.922, 26.655], [0.024, 3.844, 16.998], [1.929, 3.854, 18.379], [1.929, 5.776, 19.752], [0.031, 5.783, 21.131], [0.025, 3.867, 22.525], [1.953, 3.826, 23.909], [1.933, 5.776, 25.293], [7.685, 5.779, 26.681], [3.846, 0.003, 17.019], [5.767, 0.023, 18.371], [5.746, 1.905, 19.755], [3.845, 1.94, 21.123], [3.847, 0.006, 22.532], [5.771, 7.698, 23.948], [5.772, 1.906, 25.313], [3.841, 1.919, 26.66], [3.827, 3.848, 16.993], [5.772, 3.825, 18.364], [5.772, 5.797, 19.78], [3.819, 5.759, 21.15], [3.826, 3.843, 22.504], [5.745, 3.853, 23.927], [5.769, 5.795, 25.32], [3.867, 5.783, 26.685], [0.004, 0.008, 28.038], [1.932, 7.697, 29.4], [1.952, 1.924, 30.745], [0.002, 1.917, 32.115], [0.024, 3.844, 28.012], [1.929, 3.854, 29.393], [1.929, 5.776, 30.767], [0.031, 5.783, 32.145], [3.846, 0.003, 28.033], [5.767, 0.023, 29.385], [5.746, 1.905, 30.77], [3.845, 1.94, 32.138], [3.827, 3.848, 28.007], [5.772, 3.825, 29.378], [5.772, 5.797, 30.794], [3.819, 5.759, 32.165]]}, "superlattice_after_relaxing": {"cell_A": [[7.7, 0.0, 0.0], [0.0, 7.7, 0.0], [0.0, 0.0, 32.851]], "symbols": ["Si", "Si", "Si", "Si", "Si", "Si", "Si", "Si", "Si", "Si", "Si", "Si", "Si", "Si", "Si", "Si", "Si", "Si", "Si", "Si", "Si", "Ge", "Si", "Si", "Si", "Si", "Si", "Si", "Si", "Si", "Si", "Ge", "Si", "Si", "Si", "Si", "Si", "Si", "Si", "Si", "Si", "Si", "Si", "Si", "Si", "Si", "Si", "Si", "Si", "Si", "Si", "Ge", "Ge", "Si", "Si", "Si", "Si", "Si", "Si", "Si", "Ge", "Si", "Ge", "Si", "Si", "Si", "Si", "Si", "Ge", "Si", "Si", "Si", "Si", "Ge", "Ge", "Si", "Si", "Ge", "Si", "Si", "Si", "Si", "Si", "Ge", "Si", "Si", "Si", "Si", "Si", "Si", "Si", "Si", "Si", "Ge", "Ge", "Si"], "positions_A": [[7.711, -0.02, 0.694], [1.931, 0.001, 2.046], [1.926, 1.932, 3.391], [0.002, 1.93, 4.742], [0.023, 0.005, 6.088], [1.921, 0.004, 7.472], [1.924, 1.926, 8.841], [0.003, 1.93, 10.208], [0.004, 3.87, 0.683], [1.93, 3.848, 2.028], [1.93, 5.768, 3.39], [0.003, 5.77, 4.747], [-0.001, 3.845, 6.111], [1.921, 3.846, 7.473], [1.901, 5.775, 8.82], [0.004, 5.77, 10.208], [3.84, 0.003, 0.674], [5.77, -0.004, 2.028], [5.775, 1.925, 3.386], [3.849, 1.93, 4.75], [3.827, 7.701, 6.097], [5.779, 0.004, 7.474], [5.776, 1.95, 8.863], [3.847, 1.93, 10.211], [3.847, 3.847, 0.663], [5.771, 3.854, 2.027], [5.771, 5.775, 3.394], [3.847, 5.77, 4.754], [3.851, 3.849, 6.12], [5.78, 3.846, 7.475], [5.799, 5.75, 8.842], [3.847, 5.771, 10.21], [7.698, 0.001, 11.561], [1.92, 0.003, 12.922], [1.918, 1.917, 14.287], [0.009, 1.919, 15.656], [0.004, 3.849, 11.572], [1.919, 3.847, 12.942], [1.921, 5.784, 14.284], [0.003, 5.782, 15.652], [3.852, 0.024, 11.585], [5.781, 0.005, 12.934], [5.782, 1.924, 14.301], [3.841, 1.921, 15.641], [3.846, 3.826, 11.597], [5.781, 3.846, 12.937], [5.778, 5.776, 14.29], [3.846, 5.78, 15.636], [0.003, 0.002, 17.025], [1.936, 7.696, 18.377], [1.955, 1.923, 19.724], [0.001, 1.917, 21.094], [0.003, 7.683, 22.555], [1.93, 0.025, 23.936], [1.93, 1.925, 25.294], [0.011, 1.923, 26.662], [0.029, 3.85, 16.994], [1.931, 3.856, 18.376], [1.931, 5.778, 19.75], [0.032, 5.784, 21.129], [0.025, 3.867, 22.525], [1.953, 3.825, 23.913], [1.933, 5.775, 25.3], [7.685, 5.779, 26.69], [3.846, -0.002, 17.002], [5.763, 0.016, 18.362], [5.743, 1.905, 19.742], [3.846, 1.941, 21.12], [3.848, 0.007, 22.533], [5.77, 7.698, 23.955], [5.772, 1.905, 25.322], [3.84, 1.918, 26.67], [3.821, 3.854, 16.98], [5.77, 3.832, 18.352], [5.769, 5.797, 19.778], [3.818, 5.758, 21.151], [3.826, 3.842, 22.505], [5.744, 3.853, 23.933], [5.768, 5.796, 25.329], [3.866, 5.783, 26.697], [0.006, 0.009, 28.046], [1.929, 7.697, 29.415], [1.949, 1.926, 30.762], [0.006, 1.92, 32.153], [0.024, 3.843, 28.023], [1.928, 3.854, 29.407], [1.926, 5.775, 30.785], [0.029, 5.78, 32.174], [3.845, 0.005, 28.047], [5.772, 0.025, 29.394], [5.751, 1.9, 30.788], [3.844, 1.92, 32.154], [3.827, 3.847, 28.02], [5.773, 3.824, 29.393], [5.775, 5.801, 30.805], [3.822, 5.778, 32.172]]}, "run_times": ["r²SCAN+rVV10 relaxation of a strained layer in VASP, 2 runs (32 atoms): 680 to 983 s each on 16 vCPUs (Intel Xeon).", "r²SCAN and HSE06 levels of a strained layer in VASP, 2 runs (32 atoms): 369 to 871 s each on 16 vCPUs (AMD EPYC, Intel Xeon).", "r²SCAN levels of a strained layer, without and with spin–orbit coupling, in VASP, 2 runs (32 atoms): 310 to 329 s each on 16 vCPUs (AMD EPYC).", "r²SCAN relaxation of the superlattice in VASP (96 atoms): 302 s on 60 vCPUs (AMD EPYC)."]}